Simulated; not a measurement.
{"formula": "C12H8N4S4Zn", "space_group": "C2/c", "property": "surface energy and band edges", "of": {"face": "(0 1 0)", "termination": "2 S (out of C2H2S2), with 2 C (out of C2H2) at 0.93 Å, 2 N (out of ZnN2) at 1.59 Å, 2 S at 2.08 Å, Zn (out of ZnN2) at 2.47 Å, 2 H at 2.86 Å, 2 H (out of C2H2) at 3.16 Å, 2 C at 3.28 Å, 2 C at 3.44 Å, 2 N at 3.63 Å, 2 C at 3.79 Å, C2H2 (out of C2H2S2) at 4.00 Å and 2 H at 4.22 Å beneath it as cut"}, "method": {"name": "r²SCAN+rVV10 on a slab, with HSE06 for the band edges that are marked so", "program": "dft", "known_error": "In our tests on ten faces, ionisation energies were on average 0.4 eV off in HSE06 and 0.8 in r²SCAN, and up to 1.1 and 1.7 too low (MgO), and seven faces' affinities 0.3 and 0.4 eV off on average, and up to 0.9 and 1.2; the surface energy is untested."}, "notes": ["The band edges are the crystal's own, and leave out the face's states in the gap.", "Layers, chains or molecules can stay where the learned potential left them, with forces under the limit, so the outer atoms' moves are unsure.", "The cut isn't flat, but goes round some atoms.", "The cut breaks no bond between nearest neighbours.", "The slab is bare and stoichiometric. A learned potential (PET-OMat) chose its cut and starting positions, from which r²SCAN+rVV10 relaxed it, with its middle held. A reconstruction may have been missed.", "The remaining notes are on the crystal's structure and ground state.", "The gap in r²SCAN+rVV10 is typically 20 to 30% too narrow, by our tests."], "values": {"surface_energy_J_per_m2": 0.17, "ionisation_energy_eV": 7.07, "electron_affinity_eV": 4.11, "ionisation_energy_hse06_eV": 7.55, "electron_affinity_hse06_eV": 3.79, "gap_at_face_eV": 2.19, "filled_surface_states_above_valence_top_eV": 0.77, "tensile_surface_stress_averaged_over_directions_N_per_m": 0.0, "outer_atoms_move_out_from_slab_middle_A": {"S": -0.42}}, "structure": {"cell": {"a": 15.561, "b": 9.436, "c": 10.971, "beta": 101.77}, "sites": [["Zn", "4e", 0, 0.049, 0.25], ["C", "8f", 0.0349, 0.2836, 0.9348], ["C", "8f", 0.0406, 0.3653, 0.5984], ["C", "8f", 0.0404, 0.1886, 0.0316], ["C", "8f", 0.0969, 0.2504, 0.4371], ["C", "8f", 0.1082, 0.3479, 0.5329], ["C", "8f", 0.1716, 0.1146, 0.7711], ["N", "8f", 0.0236, 0.172, 0.4042], ["N", "8f", 0.1077, 0.0447, 0.7426], ["H", "8f", 0.0895, 0.2942, 0.8882], ["H", "8f", 0.0981, 0.1226, 0.0603], ["H", "8f", 0.1473, 0.2348, 0.3829], ["H", "8f", 0.1681, 0.4096, 0.5558], ["S", "8f", 0.0572, 0.4925, 0.7186], ["S", "8f", 0.2431, 0.2873, 0.1901]], "relaxed_in": "r²SCAN+rVV10", "starting_structure": "a measured one from the Crystallography Open Database", "slab": {"atoms": 290, "thickness_A": 23.6, "surface_cell": {"a": 10.97, "b": 15.56, "gamma": 78.2}}}, "ground_state": {"method": "r²SCAN+rVV10", "program": "dft", "energy_above_hull_meV_per_atom": 239, "magnetic_order": "none"}, "notes_on_the_results": {"notes": ["The remaining notes are on the crystal's structure and ground state.", "Its volume ends 7% smaller than in the measured structure from which it began. The calculation leaves out thermal and zero-point expansion."]}, "run_times": {"this_property": ["The learned potential PET-OMat, first guess at the structure, which DFT may not use (58 atoms): 41 s on 4 vCPUs (AMD EPYC).", "The learned potential PET-OMat, screening and relaxations of candidate slabs, 5 runs: from 9 s (at most 128 atoms) to 22 min (at most 200 atoms, 6 faces) on 16 vCPUs, summing to 56 min.", "r²SCAN+rVV10 relaxation in a fixed cell, 6 runs (4 k-points, cell with vacuum): from 59 s (116 atoms, 8 steps) to 7.6 min (174 atoms, 19 steps) on 16 vCPUs (Intel Xeon), summing to 22 min.", "r²SCAN+rVV10 single point, 12 runs: from 18 s (58 atoms, 24 k-points) to 3.9 min (290 atoms, 4 k-points, cell with vacuum) on 16 vCPUs (Intel Xeon), summing to 11 min.", "r²SCAN+rVV10 single point with band energies, 5 runs: from 10 s (58 atoms, 15 k-points, bands at 1 k-point) to 4.2 min (290 atoms, 4 k-points, bands at 14 k-points, cell with vacuum) on 16 vCPUs, summing to 9.0 min.", "HSE06 single point with band energies (58 atoms, 18 k-points, bands at 4 k-points): 51 s on 32 vCPUs (Intel Xeon).", "HSE06 single point, 3 runs (cell with vacuum): from 2.9 min (116 atoms, 4 k-points) to 5.4 min (174 atoms, 2 k-points) on 16 vCPUs (Intel Xeon), summing to 12 min.", "Together these used 30 vCPU-hours.", "These runs were for 3 cuts of its faces together."]}}